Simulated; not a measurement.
{"formula": "YAu2Ga4", "space_group": "Pnma", "property": "Bader charges", "method": {"name": "r²SCAN, with Bader's analysis of the density", "program": "our DFT code", "known_error": "In our tests on over 100 crystals, our DFT code's and VASP's mean charges of an element differed by 0.01 e in the median, and by about 0.3 e at most, in perchlorates, where our DFT code's match a calculation with all the electrons."}, "notes": ["Sites are numbered by element in the order of the structure's list, and are given only where an element's atoms differ by 0.05 e or more.", "A Bader charge is not an oxidation state: in a salt it's usually smaller, and in an alloy it also counts how the atoms share the space.", "Our own script averages the atoms' charges, and gives any maximum of the density on a bond between two like atoms of a non-metal or metalloid to those atoms.", "Electrons between the atoms, as in an electride, count as an atom's unless the density has a maximum there.", "The values leave out spin–orbit coupling."], "values": {"mean_charges_e": {"Y": 1.68, "Au": -1.32, "Ga": 0.24}, "charges_of_unlike_sites_e": {"Ga1": 0.52, "Ga2": 0.08, "Ga3": 0.25, "Ga4": 0.1}, "mean_basin_volumes_Å3": {"Y": 15.8, "Au": 24.3, "Ga": 16.2}}, "structure": {"cell": {"a": 17.104, "b": 4.359, "c": 6.927}, "sites": [["Y", "4c", 0.1426, 0.25, 0.0222], ["Au", "4c", 0.2136, 0.25, 0.5378], ["Au", "4c", 0.4681, 0.25, 0.7444], ["Ga", "4c", 0.0623, 0.25, 0.4623], ["Ga", "4c", 0.3132, 0.25, 0.2383], ["Ga", "4c", 0.3171, 0.25, 0.8296], ["Ga", "4c", 0.4611, 0.25, 0.3627]], "relaxed_in": "r²SCAN", "starting_structure": "a calculated one from the Alexandria database"}, "ground_state": {"method": "r²SCAN", "program": "our DFT code", "energy_above_hull_meV_per_atom": 8, "magnetic_order": "none"}, "run_times": {"this_property": ["Our DFT code, r²SCAN single point with Bader charges (28 atoms, 160 k-points): 57 s on 16 vCPUs (Intel Xeon)."]}}